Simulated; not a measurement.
{"formula": "In2GeSe", "space_group": "I-42d", "property": "Seebeck coefficient against doping and temperature", "of": {"carriers": "electrons"}, "method": {"name": "Boltzmann equation at a constant relaxation time, on HSE06's bands with spin–orbit coupling, as our own script fitted them to its levels and r²SCAN's", "program": "The DFT code and BoltzTraP2 26.3.1", "known_error": "In our tests on 16 doped crystals with gaps under 1 eV in r²SCAN, it missed 66 measured coefficients by 20 μV/K in the median, and nine in ten by under 70."}, "notes": ["BoltzTraP2 interpolated the bands from 172 k-points that symmetry leaves distinct, and misses further points near the edges by about 2 meV.", "The undoped values hang on the gap, and the coefficient above all on the assumption that electrons and holes have the same relaxation time. At 300 K they hold only for a perfect crystal, since a real one's defects can outnumber so few carriers. At 300 K the coefficient can be tens of μV/K off, since the sums count no state over 18 kT from the Fermi level.", "Each mass is that of one parabolic band with as many electrons and the same conductivity or Seebeck coefficient. Those are of the electrons alone, and count the undoped crystal's own among them.", "The values without an axis are for grains of all orientations side by side.", "While one sign of carrier conducts, the coefficient depends on how the relaxation time changes with energy, and not on its length. The second set of values has scattering in proportion to the density of states, which in doped crystals missed measurements by more, nearly always falling short, and sometimes had the wrong sign.", "The highest power factor is sought among the dopings of 10¹⁷ to 10²¹ per cm³ that give the coefficient the carriers' own sign, and leave the Fermi level within 0.5 eV of the gap.", "Doping only moves the Fermi level in the static crystal's bands, which is crude at 10²¹ per cm³. Phonon drag and polarons are left out, and whether the crystal can be so doped or so heated isn't calculated."], "caution": "Some of these results are doubtful; see the notes after them.", "values": {"net_doping_per_cm3": [1e+18, 1e+19, 1e+20, 1e+21], "seebeck_coefficient_microvolt_per_K": {"300 K": [-109, -35, null, null], "600 K": [-186, -71, null, null], "900 K": [-187, -105, null, null]}, "seebeck_coefficient_with_scattering_by_density_of_states_microvolt_per_K": {"300 K": [-58, -5, null, null], "600 K": [-119, -15, null, null], "900 K": [-136, -32, null, null]}, "seebeck_coefficient_by_axis_microvolt_per_K": {"a": {"300 K": [-109, -35, null, null], "600 K": [-186, -71, null, null], "900 K": [-188, -105, null, null]}, "c": {"300 K": [-108, -35, null, null], "600 K": [-186, -71, null, null], "900 K": [-186, -105, null, null]}}, "conductivity_over_relaxation_time_1e18_per_ohm_m_s": {"300 K": [0.58, 3.6, null, null], "600 K": [0.52, 3.5, null, null], "900 K": [0.69, 3.3, null, null]}, "conductivity_over_relaxation_time_by_axis_1e18_per_ohm_m_s": {"a": {"300 K": [0.59, 3.7, null, null], "600 K": [0.52, 3.5, null, null], "900 K": [0.7, 3.3, null, null]}, "c": {"300 K": [0.57, 3.6, null, null], "600 K": [0.51, 3.4, null, null], "900 K": [0.68, 3.3, null, null]}}, "undoped_seebeck_coefficient_microvolt_per_K": {"300 K": -615, "600 K": -281, "900 K": -179}, "undoped_seebeck_coefficient_with_scattering_by_density_of_states_microvolt_per_K": {"300 K": -666, "600 K": -288, "900 K": -170}, "undoped_seebeck_coefficient_by_axis_microvolt_per_K": {"a": {"300 K": -617, "600 K": -282, "900 K": -180}, "c": {"300 K": -612, "600 K": -280, "900 K": -176}}, "undoped_conductivity_over_relaxation_time_1e18_per_ohm_m_s": {"300 K": 0.00033, "600 K": 0.068, "900 K": 0.47}, "undoped_conductivity_over_relaxation_time_by_axis_1e18_per_ohm_m_s": {"a": {"300 K": 0.00033, "600 K": 0.068, "900 K": 0.47}, "c": {"300 K": 0.00033, "600 K": 0.067, "900 K": 0.46}}, "undoped_carriers_of_each_sign_per_cm3": {"300 K": 450000000000000.0, "600 K": 1.1e+17, "900 K": 9.8e+17}, "fermi_level_above_the_conduction_band_bottom_eV": {"300 K": [0.08, 0.31, null, null], "600 K": [0.05, 0.29, null, null], "900 K": [0.04, 0.27, null, null]}, "conductivity_mass_in_electron_masses": {"300 K": [0.048, 0.077, null, null], "600 K": [0.055, 0.08, null, null], "900 K": [0.065, 0.085, null, null]}, "seebeck_mass_in_electron_masses": {"300 K": [0.04, 0.055, null, null], "600 K": [0.043, 0.057, null, null], "900 K": [0.049, 0.059, null, null]}, "highest_power_factor_over_relaxation_time_1e10_W_per_m_K2_s": {"300 K": 0.7, "600 K": 2.0, "900 K": 3.7}, "doping_at_that_power_factor_per_cm3": {"300 K": 7e+17, "600 K": 3e+18, "900 K": 9e+18}, "seebeck_coefficient_at_that_power_factor_microvolt_per_K": {"300 K": -130, "600 K": -130, "900 K": -111}, "gap_of_these_bands_eV": 0.43}, "structure": {"cell": {"a": 6.122, "c": 12.458}, "sites": [["In", "8d", 0.2283, 0.25, 0.125], ["Ge", "4a", 0, 0, 0], ["Se", "4b", 0, 0, 0.5]], "relaxed_in": "r²SCAN+rVV10", "starting_structure": "a calculated one from the Alexandria database"}, "ground_state": {"method": "r²SCAN+rVV10", "program": "dft", "energy_above_hull_meV_per_atom": 15, "magnetic_order": "none"}, "notes_on_the_results": {"notes": ["The bands are r²SCAN's, corrected by a fit to HSE06's own levels at 37 k-points. Near the edges the fit misses a point that is left out of it by about 3 meV, on average.", "The bands have a gap of 0.43 eV, against a gap of 0.16 eV in r²SCAN with spin–orbit coupling. HSE06 was made self-consistent on a thin k-mesh, which can widen a narrow gap by about 0.05 eV.", "Within 0.3 eV of their bottom, the conduction bands have minima at Γ (one valley).", "The undoped crystal's own electrons and holes change the coefficient by 10 μV/K or more up to 10¹⁸ per cm³ at 900 K, and the second set's often at heavier doping and lower temperature too. Those values hang on the gap, and on giving electrons and holes the same relaxation time.", "A null Seebeck coefficient at one doping is where the Fermi level would lie over 0.5 eV beyond the gap, which wasn't calculated.", "The remaining notes are on the crystal's structure and ground state.", "In r²SCAN+rVV10, a gap as narrow as this crystal's is often half the real one, or less."]}, "run_times": {"this_property": ["r²SCAN single point, 2 runs (8 atoms): 6 s (36 k-points) and 12 s (200 k-points) on 4 vCPUs (AMD EPYC).", "r²SCAN single point with band energies, 3 runs (8 atoms, 5×5×5 k-mesh): from 10 s (bands at 4 k-points) to 19 s (bands at 70 k-points) on 4 vCPUs (AMD EPYC), summing to 40 s.", "r²SCAN+SOC single point with band energies, 4 runs (8 atoms, 75 k-points): from 12 s (bands at 12 k-points) to 55 s (bands at 92 k-points) on 16 vCPUs (AMD EPYC), summing to 1.9 min.", "r²SCAN+SOC single point with band energies, 2 runs (8 atoms, 75 k-points): 20 s (bands at 4 k-points) and 25 s (bands at 5 k-points) on 4 vCPUs.", "Gaussian-process model of a hybrid's correction to the bands, 3 runs: 1 to 2 s each on 4 vCPUs (AMD EPYC), summing to 5 s.", "HSE06+SOC single point with band energies, 2 runs (8 atoms, 16 k-points, light settings): 2.5 min (bands at 14 k-points) and 3.8 min (bands at 18 k-points) on 16 vCPUs (AMD EPYC).", "BoltzTraP2, band interpolation and Boltzmann transport (8 atoms, 10 bands, 172 irreducible k-points): 10 s on 4 vCPUs (AMD EPYC).", "BoltzTraP2, band interpolation and search for valleys (8 atoms, 10 bands, 172 irreducible k-points): 9 s on 4 vCPUs (AMD EPYC).", "Together these used 2.4 vCPU-hours."]}}